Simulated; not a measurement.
{"formula": "Sr8AsP3Cl4", "space_group": "R-3m", "property": "refractive index and optical absorption", "method": {"name": "r²SCAN+rVV10 by independent particles, moved to HSE06's gap, without excitons, local fields, phonons or spin–orbit coupling", "program": "dft", "known_error": "In our tests on 54 crystals with direct gaps over 1.2 eV, it missed the refractive index measured below the gap by 3% on average, while Abbe numbers were about a quarter too high, and absorption near the edge was often only half the measured."}, "notes": ["The onsets share the error of HSE06's gap. In our tests on 150 semiconductors to which it gave 1 to 4 eV, HSE06 missed the measured gap by 0.3 eV on average, and was up to about 1 eV too narrow in ionic ones.", "The remaining notes are on the crystal's structure and ground state.", "The gap in r²SCAN+rVV10 is typically 20 to 30% too narrow, by our tests."], "caution": "Some of these results are doubtful; see the notes after them.", "values": {"refractive_index_at_long_wavelengths": 2.26, "electronic_permittivity": 5.12, "refractive_index_at_589_nm": 2.58, "refractive_index_at_589_nm_by_polarisation": {"across c": 2.63, "along c": 2.48}, "birefringence_at_long_wavelengths": 0.019, "birefringence_at_589_nm": 0.15, "abbe_number": null, "onset_of_direct_absorption_at_1_per_μm_eV": 2.26, "onset_above_band_gap_eV": 0.17, "onset_of_direct_absorption_at_10_per_μm_eV": 2.58, "direct_absorption_at_589_nm_per_μm": 0.13, "efficiency_of_an_ideal_solar_cell_0.5_μm_thick_by_direct_absorption_percent": 17.1}, "structure": {"cell": {"a": 8.86, "c": 21.034}, "sites": [["Sr", "6c", 0, 0, 0.2595], ["Sr", "18h", 0.165, 0.835, 0.5925], ["As", "3a", 0, 0, 0], ["P", "9e", 0.5, 0, 0], ["Cl", "3b", 0, 0, 0.5], ["Cl", "9d", 0.5, 0, 0.5]], "relaxed_in": "r²SCAN+rVV10", "starting_structure": "a calculated one from the Alexandria database"}, "ground_state": {"method": "r²SCAN+rVV10", "program": "dft", "energy_above_hull_meV_per_atom": 16, "magnetic_order": "none"}, "notes_on_the_results": {"notes": ["Every transition is moved up by 0.47 eV, which makes the least direct gap 2.09 eV, as in HSE06. That is also its band gap. The calculated cell is nearly 4 copies of a smaller one, whose bands it folds together, so the least direct gap here may be an indirect gap of that smaller cell.", "The transition across r²SCAN+rVV10's least direct gap, at Γ in this cell's folded zone, is weak: its Kane energy 2|p|²/m is 0.13 eV, as a mean over polarisations (0.20 across c and 0.00 along c). Several states lie at each end, and the Kane energy is summed over those at one end. The first transition at that point whose mean Kane energy is 1 eV or more lies 0.18 eV higher.", "Some polarisation reaches 1 per μm at 2.24 eV, and at 2.50 eV all of them do, a spread of 0.26 eV. By axis, it is first reached at 2.24 eV across c and 2.50 eV along c.", "Up to 9 eV, the mean ε₂, smoothed by 0.1 eV, has 5 peaks, of which the lowest in energy and the most prominent are 3.4 at 3.1 eV, 5.9 at 4.5 eV, 5.3 at 6.6 eV and 5.1 at 7.4 eV.", "Light of 589 nm lies above the direct gap, so the index there is the real part of a complex one, which we haven't tested and which can change fast with the wavelength. The mean index rises by 0.3186 from 656 to 486 nm, for an Abbe number of 5.0, which doesn't count, since the crystal absorbs at or near those wavelengths.", "Sunlight (AM1.5G) offers 12.6 mA/cm² above the band gap of 2.09 eV, of which a film 500 nm thick on a mirror, with no reflection at its front, absorbs 10.4. With only the radiative loss of a perfect absorber with that gap, a film's efficiency would be 17.1%."]}, "run_times": {"this_property": ["HSE06 single point with band energies (16 atoms, 3×3×3 k-mesh, bands at 3 k-points): 24 s on 16 vCPUs (AMD EPYC).", "r²SCAN+rVV10 single point with independent-particle optics (16 atoms, 50 k-points, 193 bands, k·p interpolation between the k-points): 2.8 min on 4 vCPUs (Intel Xeon).", "r²SCAN+rVV10 single point with independent-particle optics (16 atoms, 50 k-points, 1 k-point for the optics, 71 empty bands): 72 s on 4 vCPUs (Intel Xeon).", "Together these used 22 vCPU-minutes."]}}